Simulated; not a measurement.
{"formula": "K2MnPo2", "space_group": "Ibam", "property": "refractive index and optical absorption", "method": {"name": "r²SCAN+rVV10 by independent particles, moved to HSE06's gap, without excitons, local fields, phonons or spin–orbit coupling", "program": "dft", "known_error": "We have no test on magnets, and in our tests on 54 other crystals with direct gaps over 1.2 eV, it missed the refractive index measured below the gap by 3% on average."}, "notes": ["In a magnet one shift for all transitions is crude, and those within an ion's own shell, which colour many such crystals, are missing. If p, d or f levels of Po form a band edge, spin–orbit coupling mixes them, which can shrink the spread between polarisations.", "The onsets share the error of HSE06's gap. In our tests on 44 magnetic insulators of 3d metals, HSE06 missed the measured gap, mostly an edge of absorption, by 0.7 eV on average, and was usually too wide.", "The remaining notes are on the crystal's structure and ground state.", "Nearly all the compounds of Po from which the hull is built are copies of like elements' compounds, so a missing competing phase is likelier than usual.", "Without spin–orbit coupling, the gap in r²SCAN+rVV10 of a compound of Pb, Bi or Po can be far wider than the real one, as it is in PbTe and Bi₂Te₃.", "With spin–orbit coupling a gap in r²SCAN+rVV10 is usually too narrow, so it needn't be nearer the real one than the gap without.", "r²SCAN+rVV10 can choose the wrong magnetic order, or give one to a crystal that really has none."], "caution": "Some of these results are doubtful; see the notes after them.", "values": {"refractive_index_at_long_wavelengths": 2.31, "electronic_permittivity": 5.36, "refractive_index_at_589_nm": 2.58, "refractive_index_at_589_nm_by_polarisation": {"along a": 2.52, "along b": 2.54, "along c": 2.68}, "birefringence_at_long_wavelengths": 0.113, "birefringence_at_589_nm": 0.163, "abbe_number": null, "onset_of_direct_absorption_at_1_per_μm_eV": 2.48, "onset_above_band_gap_eV": 0.13, "onset_of_direct_absorption_at_10_per_μm_eV": 2.96, "direct_absorption_at_589_nm_per_μm": 0, "efficiency_of_an_ideal_solar_cell_0.5_μm_thick_by_direct_absorption_percent": 12.1}, "structure": {"cell": {"a": 7.542, "b": 14.42, "c": 6.973}, "sites": [["K", "8j", 0.1792, 0.3591, 0], ["Mn", "4a", 0, 0, 0.25], ["Po", "8j", 0.2028, 0.1114, 0]], "relaxed_in": "r²SCAN+rVV10", "starting_structure": "a guess, made by putting other elements into another crystal's structure, with its cell estimated from like compounds, by learned potentials and a fit to DFT's volumes"}, "ground_state": {"method": "r²SCAN+rVV10", "program": "dft", "energy_above_hull_meV_per_atom": 0, "magnetic_order": "antiferromagnetic"}, "notes_on_the_results": {"notes": ["Every transition is moved up by 0.35 eV, which makes the least direct gap 2.45 eV, as in HSE06. The band gap in HSE06 is 2.35 eV, and without phonons nothing is absorbed between the two.", "The transition across r²SCAN+rVV10's least direct gap, at Γ, is allowed: its Kane energy 2|p|²/m is 4.42 eV, as a mean over polarisations (6.5 along a, 6.8 along b and 0.00 along c). That is summed over the 2 transitions within about 0.03 eV of the lowest. Another strong transition lies only 0.11 eV higher, and isn't counted.", "Some polarisation reaches 1 per μm at 2.46 eV, and at 2.56 eV all of them do, a spread of 0.10 eV. By axis, it is first reached at 2.46 eV along a, 2.47 eV along b and 2.56 eV along c.", "Up to 9 eV, the mean ε₂, smoothed by 0.1 eV, has peaks of 6.4 at 3.3 eV, 6.2 at 4.3 eV and 7.8 at 5.3 eV.", "The mean index rises by 0.3664 from 656 to 486 nm, for an Abbe number of 4.3, which doesn't count, since the crystal absorbs at or near those wavelengths.", "Sunlight (AM1.5G) offers 8.2 mA/cm² above the band gap of 2.35 eV, of which a film 500 nm thick on a mirror, with no reflection at its front, absorbs 6.4 by direct transitions. With only the radiative loss of a perfect absorber with that gap, a film's efficiency would be 12.1%.", "Spin–orbit coupling, which is left out, narrows the band gap by an estimated 0.46 eV, and may move the onsets by as much. The absorption at 589 nm could then be much stronger. A solar cell's efficiency could be far from this one."]}, "run_times": {"this_property": ["HSE06 single point with band energies (10 atoms, 16 k-points, bands at 4 k-points, spin-polarised): 75 s on 16 vCPUs (Intel Xeon).", "HSE06 single point (10 atoms, 16 k-points, spin-polarised): 32 s on 16 vCPUs (Intel Xeon).", "r²SCAN+rVV10 single point with independent-particle optics, 2 runs (10 atoms, 120 k-points, spin-polarised): 78 s (1 k-point for the optics, 32 empty bands) and 8.8 min (74 empty bands, k·p interpolation between the k-points) on 16 vCPUs (Intel Xeon).", "Together these used 3.2 vCPU-hours."]}}